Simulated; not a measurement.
{"formula": "Ba2ZnTeO6", "space_group": "Fm-3m", "property": "phonon spectrum", "method": {"name": "harmonic phonons by finite displacements in r²SCAN", "program": "The DFT code for the forces and phonopy 4.13 for the interpolation, with our own scripts for the force constants and sums", "known_error": "In our tests of r²SCAN on insulators without moments, the highest optical frequency at Γ, without any longitudinal shift, was typically 1.3% from the measured one (91 crystals) and the entropy at 298 K 1.2% (62), with nine in ten within about 6 and 4%, but one soft polar mode was 30% too low."}, "notes": ["The force constants are from frozen waves at 6 distinct wavevectors, on a superlattice that is at least 16 Å across.", "The LO–TO splitting is from Born charges and ε∞ found by perturbation theory with r²SCAN.", "The sums over the modes are given whether or not the crystal survives to each temperature, and leave out anharmonicity and thermal expansion.", "An instability between the calculated wavevectors could be missed, as could a weak one to a uniform strain.", "The Debye temperature is that of a Debye spectrum with the same mean frequency, and can lie far from the usual one, which rests on the sound waves.", "The dispersion's lines are in the reciprocal axes of the conventional cell, and run from Γ up to the wave that doubles the primitive cell. A point with * is interpolated, which is least sure for the lowest branches, and can make a real mode imaginary. At ζ = 0 the longitudinal modes have their shift for that direction.", "The values leave out spin–orbit coupling.", "The remaining notes are on the crystal's structure and ground state.", "The gap of an oxide of Zn, Cd, In or tetravalent Sn in r²SCAN is often half the real one."], "structure": {"cell": {"a": 8.148}, "sites": [["Ba", "8c", 0.25, 0.25, 0.25], ["Zn", "4a", 0, 0, 0], ["Te", "4b", 0.5, 0.5, 0.5], ["O", "24e", 0.2617, 0, 0]], "relaxed_in": "r²SCAN", "starting_structure": "a calculated one from the Materials Project"}, "values": {"has_imaginary_modes": false, "highest_frequency_cm-1": 707, "optical_frequencies_at_gamma_cm-1": [125, 125, 125, 131, 131, 131, 143, 143, 143, 162, 162, 162, 272, 272, 272, 353, 353, 353, 388, 388, 388, 480, 480, 594, 594, 594, 697], "frequencies_at_zone_boundary_cm-1": {"L": [80, 80, 97, 97, 105, 113, 152, 152, 155, 155, 169, 192, 192, 192, 192, 256, 304, 304, 356, 356, 376, 376, 428, 439, 551, 551, 556, 556, 680, 707], "X": [99, 99, 99, 100, 100, 130, 130, 138, 150, 159, 181, 181, 186, 222, 222, 289, 289, 301, 365, 365, 372, 372, 434, 449, 481, 597, 597, 610, 654, 687]}, "dispersion_cm-1": {"(ζ, 0, 0)": {"ζ = 0": [0, 0, 0, 125, 125, 125, 131, 131, 131, 143, 143, 144, 162, 162, 239, 272, 272, 272, 353, 353, 388, 388, 388, 431, 480, 480, 594, 594, 681, 697], "ζ = 1/2": [68, 68, 99, 110, 110, 113, 139, 139, 146, 149, 166, 166, 188, 188, 209, 281, 281, 287, 359, 359, 381, 381, 412, 440, 481, 545, 596, 596, 667, 699], "ζ = 1": [99, 99, 99, 100, 100, 130, 130, 138, 150, 159, 181, 181, 186, 222, 222, 289, 289, 301, 365, 365, 372, 372, 434, 449, 481, 597, 597, 610, 654, 687]}, "(ζ, ζ, 0)": {"ζ = 0": [0, 0, 0, 125, 125, 125, 131, 131, 131, 143, 143, 144, 162, 162, 239, 272, 272, 272, 353, 353, 388, 388, 388, 431, 480, 480, 594, 594, 681, 697], "ζ = 1/2": [66, 87, 98, 109, 113, 122, 139, 141, 153, 160, 172, 175, 186, 199, 208, 272, 289, 305, 355, 361, 377, 378, 425, 441, 524, 551, 556, 599, 675, 701], "ζ = 1": [99, 99, 99, 100, 100, 130, 130, 138, 150, 159, 181, 181, 186, 222, 222, 289, 289, 301, 365, 365, 372, 372, 434, 449, 481, 597, 597, 610, 654, 687]}, "(ζ, ζ, ζ)": {"ζ = 0": [0, 0, 0, 125, 125, 125, 131, 131, 131, 143, 143, 144, 162, 162, 239, 272, 272, 272, 353, 353, 388, 388, 388, 431, 480, 480, 594, 594, 681, 697], "ζ = 1/4*": [47, 47, 98, 113, 116, 116, 141, 147, 147, 149, 153, 153, 173, 173, 230, 265, 288, 288, 354, 354, 383, 383, 405, 439, 508, 508, 584, 584, 681, 704], "ζ = 1/2": [80, 80, 97, 97, 105, 113, 152, 152, 155, 155, 169, 192, 192, 192, 192, 256, 304, 304, 356, 356, 376, 376, 428, 439, 551, 551, 556, 556, 680, 707]}}, "density_of_states": {"bin_width_cm-1": 40, "percent_of_modes": [0, 3, 16, 12, 15, 4, 3, 7, 3, 10, 4, 3, 2, 3, 7, 1, 3, 3]}, "mean_frequency_cm-1": 298, "mean_frequency_by_element_cm-1": {"Ba": 116, "Zn": 149, "Te": 258, "O": 390}, "debye_temperature_of_the_mean_frequency_K": 571, "widest_gap_cm-1": 46, "branch_groups": [{"branches": 15, "range_cm-1": [0, 239], "kinetic_energy_percent": {"Ba": 40, "O": 28, "Zn": 20, "Te": 13}}, {"branches": 3, "range_cm-1": [256, 306], "kinetic_energy_percent": {"O": 99}}, {"branches": 6, "range_cm-1": [352, 449], "kinetic_energy_percent": {"O": 86, "Te": 13}}, {"branches": 4, "range_cm-1": [480, 610], "kinetic_energy_percent": {"O": 94}}, {"branches": 1, "range_cm-1": [654, 681], "kinetic_energy_percent": {"O": 97}}, {"branches": 1, "range_cm-1": [687, 707], "kinetic_energy_percent": {"O": 94}}], "zero_point_energy_meV_per_atom": 55.4, "vibrational_free_energy_meV_per_atom": {"50 K": 55, "100 K": 53, "200 K": 41, "298 K": 21, "600 K": -80, "1000 K": -270}, "vibrational_entropy_J_per_K_mol_atoms": {"50 K": 1.7, "100 K": 6.6, "200 K": 16.1, "298 K": 23.7, "600 K": 39.2, "1000 K": 51.5}, "isochoric_heat_capacity_J_per_K_mol_atoms": {"50 K": 4.2, "100 K": 10.2, "200 K": 17.1, "298 K": 20.4, "600 K": 23.6, "1000 K": 24.4}, "isochoric_specific_heat_at_298_K_J_per_g_K": 0.362, "mean_on_site_force_constant_N_per_m": {"Ba": 124, "Zn": 96, "Te": 695, "O": 170}, "rms_displacement_along_one_axis_at_298_K_Å": {"Ba": 0.074, "Zn": 0.083, "Te": 0.055, "O": 0.087}, "rms_displacement_along_one_axis_at_0_K_Å": {"Ba": 0.034, "Zn": 0.044, "Te": 0.028, "O": 0.059}}, "ground_state": {"method": "r²SCAN", "program": "dft", "energy_above_hull_meV_per_atom": 0, "magnetic_order": "none"}, "notes_on_the_results": {"notes": ["The optical frequencies at Γ are without the shift of the longitudinal modes, which takes none above the highest.", "The zone's boundary is listed only where a wave doubles the cell. The softest mode there has 58% of its kinetic energy on Ba, 25% on Te and 17% on O, and moves the atoms mostly across the wavevector."]}, "run_times": {"this_property": ["r²SCAN single point (10 atoms, 256 k-points): 8 s on 4 vCPUs (AMD EPYC).", "r²SCAN single point, 24 runs: from 7 s (10 atoms, 256 k-points) to 42 s (40 atoms, 64 k-points) on 16 vCPUs (AMD EPYC), summing to 10 min.", "r²SCAN DFPT permittivity and Born charges with their ground state (10 atoms, 5×5×5 k-mesh, further k-points of its own for the field's response): 29 s on 4 vCPUs (Intel Xeon 6975P-C).", "phonopy, phonon spectrum and thermal properties from given force constants (10 atoms): 3 s on 4 vCPUs (AMD EPYC).", "phonopy, phonon density of states from given force constants (10 atoms): 3 s on 4 vCPUs (AMD EPYC).", "phonopy, phonon dispersion from given force constants (10 atoms): 2 s on 4 vCPUs (AMD EPYC).", "Together these used 2.7 vCPU-hours."]}}